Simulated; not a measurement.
{"material": "amorphous Hf₄₈Zr₃₁Al₂₁ oxynitride with 7% N", "nominal_atomic_percent": {"Al": 7.42, "Hf": 16.96, "N": 4.53, "O": 60.15, "Zr": 10.95}, "how_its_cells_were_made": "The learned potential PET-MAD-S 1.6 cooled 6 melts of about 100 atoms (starting temperature 4200 to 4400 K) at 91 to 98 K/ps, with its pressure corrected to DFT's, to 45% of their starting temperature, and then to 300 K in a few ps. VASP, in r²SCAN+rVV10 without spin, then relaxed each glass's atoms and volume at 0 K. Springs kept the hot anions from pairing. So fast a quench leaves more disorder than a real glass has, and the composition may really crystallise or unmix.", "cell": "Number 3 of 6. One cell's values scatter about the glass's.", "atoms_in_the_cell": {"Al": 7, "Hf": 17, "N": 5, "O": 59, "Zr": 11}, "structure": {"method": "A learned potential's quench, last relaxed in r²SCAN+rVV10 by our DFT code.", "cubic_cell_side_angstrom": 10.586, "positions_angstrom": {"Al": [[3.99, 2.63, 7.43], [10.18, 7.06, 3.8], [2.6, 0.88, 5.62], [6.02, 5.14, 6.73], [2.98, 3.34, 4.61], [6.75, 2.43, 8.55], [4.26, 3.81, 1.85]], "Hf": [[0.75, 7.43, 8.79], [10.01, 2.24, 8.45], [2.67, 8.13, 5.78], [10.28, 9.72, 6.35], [2.16, 2.86, 10.1], [8.28, 7.52, 0.72], [8.11, 1.35, 1.05], [5.91, 10.49, 6.21], [7.07, 4.24, 0.82], [3.55, 5.67, 9.28], [2.25, 6.02, 3.42], [6.19, 9.63, 2.6], [5.41, 6.69, 3.39], [6.12, 2.08, 3.96], [7.98, 4.73, 4.0], [3.3, 8.19, 0.57], [7.74, 7.54, 5.69]], "N": [[1.13, 9.71, 2.0], [9.02, 9.52, 0.55], [6.4, 5.77, 4.95], [6.37, 2.52, 10.36], [4.63, 7.11, 10.2]], "O": [[1.29, 3.47, 1.14], [2.01, 4.83, 5.16], [4.96, 6.12, 7.77], [0.39, 5.71, 2.74], [10.38, 3.13, 6.6], [10.32, 9.4, 8.8], [10.27, 0.43, 4.63], [7.38, 0.87, 5.36], [9.72, 3.39, 3.85], [4.82, 2.13, 2.15], [0.97, 8.26, 6.87], [2.58, 2.68, 6.3], [5.31, 0.2, 4.13], [1.08, 1.23, 9.32], [8.63, 8.77, 7.11], [5.63, 3.43, 7.48], [2.78, 9.84, 4.74], [6.53, 8.32, 4.19], [6.48, 7.76, 1.8], [8.93, 1.09, 9.74], [5.63, 4.93, 2.18], [7.56, 5.99, 7.26], [0.54, 3.81, 9.06], [2.03, 6.68, 10.27], [10.04, 1.21, 1.67], [8.37, 5.36, 2.1], [4.74, 3.12, 4.82], [1.54, 0.21, 6.87], [6.49, 0.04, 0.81], [10.4, 5.92, 7.61], [2.28, 6.32, 7.74], [9.43, 8.61, 4.74], [4.43, 9.78, 9.73], [1.91, 9.17, 9.85], [2.38, 1.72, 4.04], [2.96, 3.9, 8.32], [2.79, 1.21, 0.77], [3.09, 4.22, 3.04], [9.38, 7.84, 2.42], [1.23, 7.48, 4.39], [6.67, 0.66, 8.05], [3.54, 6.98, 2.2], [7.4, 2.83, 2.49], [4.22, 9.7, 1.86], [7.17, 8.36, 9.54], [7.4, 5.73, 10.16], [3.83, 6.89, 4.7], [7.87, 0.18, 2.87], [9.38, 0.8, 7.15], [3.76, 4.1, 0.17], [3.65, 8.87, 7.44], [8.93, 3.41, 0.45], [7.48, 3.22, 5.18], [8.26, 3.35, 8.31], [3.78, 1.68, 9.01], [9.72, 6.81, 9.93], [9.11, 6.11, 4.85], [6.17, 8.6, 6.72], [4.17, 0.88, 6.66]], "Zr": [[8.33, 9.86, 8.9], [9.2, 2.02, 5.34], [8.8, 5.34, 8.68], [2.67, 0.23, 2.66], [5.36, 8.1, 8.64], [4.87, 1.07, 0.23], [0.28, 10.38, 0.15], [1.35, 4.54, 7.05], [2.81, 10.45, 8.49], [10.21, 3.9, 1.96], [9.75, 9.86, 2.9]]}}, "density": {"method": "The volume that VASP's r²SCAN+rVV10 gave after the learned potential's quench.", "known_error": "It was 4% from the measured density (root mean square) in 45 oxide glasses and dense films.", "g_per_cm3": 7.34}, "thermal_conductivity": {"method": "Calculated by the harmonic theory of Allen and Feldman, in r²SCAN+rVV10 without spin, by our plane-wave PAW DFT code. That relaxed the cell's atoms again at its volume, to 0.003 eV/Å, and found its force constants by perturbation theory, at 500 eV and Γ. They were interpolated to 4×4×4 wavevectors, with the long-ranged forces of the Born charges. A mode's diffusivity sums its couplings to the others by the heat flux, and we gave that sum's delta function a Gaussian's standard deviation of 1.2 meV, which is four spacings of the lower half of the modes. The modes have Bose–Einstein statistics, and the structure is frozen at every temperature. Anharmonicity, the long free paths of sound waves, any electrons' heat and a film's interfaces are left out.", "known_error": "It usually reads low, and it failed its check on films. For about 55 bulk oxide glasses at room temperature, it gave a median 0.8 of the measured value, and 0.65 to 1.1 for eight in ten. About a quarter of those were measured as diffusivities, which we multiplied by our own heat capacities. For 19 oxide and nitride films the median was 0.8 too, but that range was 0.5 to 1.6, and it predicted the changes between one laboratory's films no better than assuming none. In–Zn and In–Ga–Zn oxides read 0.45 to 0.75, and no oxide of Hf or Zr could be checked. Other temperatures are nearly unchecked, and the cold values can be much lower still, as Si₃N₄'s was at 100 K.", "at_300_k_w_per_m_k": 0.881, "along_x_y_and_z_at_300_k_w_per_m_k": [0.874, 0.866, 0.903], "by_temperature_w_per_m_k": {"100 K": 0.403, "150 K": 0.575, "200 K": 0.71, "250 K": 0.809, "300 K": 0.881, "400 K": 0.971, "500 K": 1.02, "600 K": 1.05}}, "dielectric_response": {"method": "Perturbation theory in r²SCAN+rVV10 by our DFT code, on a shifted 2×2×2 mesh, with the ions' part from the harmonic modes at Γ. One soft mode can dominate that part in a cell.", "known_error": "These weren't themselves checked against measurements. In 356 oxide cells both constants were a median 2% above those of a method in VASP, whose static constant erred by about 25% against measured oxides. That one was 1.6 to 1.8 times too high for five of nine films with much La or Zr, and only 0.4 to 0.6 of the four highest measured constants, those of Nb₂O₅, SrTa₂O₆, LaLuO₃ and a bismuth borate.", "electronic_dielectric_constant": 4.5, "static_dielectric_constant": 20.0, "mean_born_charges_e": {"Al": 3.09, "Hf": 4.85, "N": -3.0, "O": -2.44, "Zr": 4.99}}, "run_times": ["r²SCAN+rVV10 relaxation, perturbation theory with a field and Allen–Feldman sums in our DFT code (99 atoms): 1,196 s on 16 vCPUs (AMD EPYC)."]}